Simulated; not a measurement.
{"formula": "Al5P3Se3", "space_group": "Pmm2", "property": "vacancy", "of": {"defect": "Al vacancy", "site": ["Al", "2g", 0, 0.3379, 0.0051], "charge": 0}, "method": {"name": "r²SCAN supercell, relaxed in a fixed cell", "program": "dft", "known_error": "In 25 pure metals the vacancy's energy was 0.3 eV from the measured one on average and up to 1.1 eV off, and five vacancies other than O's in compounds with a gap were 0.2 to 1.1 eV too low; no alloy or metallic compound was checked, and of magnetic compounds only two oxides, whose O vacancies were 0.3 and 0.9 eV too high."}, "notes": ["It is in a supercell of 66 atoms that repeats every 11.1 Å.", "In the compound the chemical potential of Al is at most its element's, and wherever it is lower, the vacancy costs less by as much.", "This functional tends to spread holes that may really be localised, with a distortion and a deep level, and no starting structure was made to localise a single one.", "Only the neutral defect was calculated, though in a crystal with a gap a charged one may cost less.", "An element's sites are numbered in the order in which the structure lists them.", "The remaining notes are on the crystal's structure and ground state.", "The gap in r²SCAN is typically 20 to 30% too narrow, by our tests."], "caution": "Some of these results are doubtful; see the notes after them.", "structure": {"cell": {"a": 3.866, "b": 11.598, "c": 5.53}, "sites": [["Al", "1a", 0, 0, 0], ["Al", "2g", 0, 0.3379, 0.0051], ["Al", "2h", 0.5, 0.1642, 0.4965], ["P", "1c", 0.5, 0, 0.7499], ["P", "2g", 0, 0.1679, 0.2482], ["Se", "1b", 0, 0.5, 0.2512], ["Se", "2h", 0.5, 0.3387, 0.7344]], "relaxed_in": "r²SCAN", "starting_structure": "a calculated one, made by putting other elements into a structure from the Materials Project or the Crystallography Open Database and relaxing it with the learned potential PET-OMat"}, "values": {"formation_energy_with_its_atom_put_in_its_element_eV": 4.12, "the_same_with_no_atom_moved_eV": 4.63, "element_as": "fcc Al (space group Fm-3m)", "change_of_net_moment_muB": null}, "ground_state": {"method": "r²SCAN", "program": "dft", "energy_above_hull_meV_per_atom": 5, "magnetic_order": "none"}, "notes_on_the_results": {"notes": ["Of the sites that DFT relaxed, the cheapest is Al2. In the unrelaxed cell, electrons or holes crowd the bands, for which our own rough estimate has taken 0.77 eV off. Without such corrections, relaxing gains 1.05 eV.", "Relaxing moves the nearest atoms: 3 Se by between 0.12 Å inwards and 0.09 Å outwards; 1 P by 0.09 Å inwards. That counts only the distance from the site, and the whole move is up to 0.85 Å. The distances that shorten by 0.4 Å or more, to under 3.6 Å, are 1 Se–Se from 3.87 to 2.42 Å and 1 Se–Se from 3.92 to 3.52 Å. One further Se atom moves by 0.6 Å.", "It has no moment in this cell, where both spins share an odd number of electrons equally, though a lone vacancy would have at least one unpaired. A state with 1.0 μB lies 0.06 eV lower in this cell. It was set aside, since it lies higher once each has its estimated correction for band filling. That estimate is rough for such a vacancy, so its moment is unsure. The crystal's gap in r²SCAN is 1.24 eV, and the vacancy leaves 1.0 holes in the valence band or near it. Electrons or holes crowd the band of so small a cell, and an estimate of that, 0.23 eV, has been taken off the energy. Even so, the vacancy's energy can lie 0.5 eV from a lone one's.", "A learned potential (PET-OMat) gave DFT its first guesses. It also pushed the atoms around this vacancy to look for other minima, and the lowest that it reached in that way led DFT to the form that counts. Such a search can miss a still lower one. 19 further starting structures for DFT had a new bond between two of the vacancy's anions, or one anion moved into the empty site. Those gave no clearly lower form. Also relaxed: Al3 from the undistorted crystal, 0.05 eV higher (its largest move is Se's 0.44 Å); Al1 from its first guess, 0.10 eV higher (its largest move is Al's 0.11 Å); Al2 from its first guess, 0.20 eV higher (its largest move is Se's 0.26 Å); Al2 from a starting structure with bonded anions, 0.50 eV higher; Al3 from its first guess, 0.54 eV higher; Al2 from a starting structure with bonded anions, 0.88 eV higher; Al2 from a starting structure with an anion in the empty site, 1.02 eV higher; Al1 from a starting structure with an anion in the empty site, 1.73 eV higher; Al3 from a starting structure with an anion in the empty site, 1.88 eV higher; Al1 from a starting structure with an anion in the empty site, 1.93 eV higher; Al3 from a starting structure with an anion in the empty site, 2.09 eV higher; Al2 from a starting structure with an anion in the empty site, 2.46 eV higher. A hybrid might put the form with bonded anions lowest, since a functional without exact exchange favours holes that are spread out. HSE with 34.5% exact exchange and spin–orbit coupling puts the Te–Te pair of CdTe's Cd vacancy 0.52 eV under the tetrahedral form (Kavanagh et al., arXiv:2103.00984)."]}, "run_times": {"this_property": ["The learned potential PET-OMat, relaxations of a supercell with a vacancy (65 atoms, 3 defect positions): 47 s on 16 vCPUs (Intel Xeon).", "r²SCAN relaxation in a fixed cell, 47 runs (4 k-points): from 14 s (65 atoms, 5 steps) to 2.4 min (65 atoms, spin-polarised, 5 steps) on 16 vCPUs, summing to 31 min.", "r²SCAN single point, 51 runs (65 atoms): from 15 s to 54 s (both of those: 4 k-points, spin-polarised) on 16 vCPUs, summing to 22 min.", "r²SCAN single point, 5 runs: from 9 s (11 atoms, 24 k-points) to 45 s (65 atoms, 4 k-points) on 4 vCPUs (Intel Xeon), summing to 2.7 min.", "Together these used 14 vCPU-hours.", "Its runs, timed or not, include those on the perfect crystal, but not any shared ones behind its element's energy."]}}